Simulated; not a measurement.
{"formula": "KLi2Pu2O7", "space_group": "C2/m", "property": "relaxed structure and formation energy", "method": {"name": "r²SCAN", "program": "dft", "known_error": "On compounds of Pa to Cm in our tests, with or without rVV10, it missed over 50 measured formation enthalpies by 0.07 to 0.08 eV per atom and 147 volumes by 2.2% on average."}, "notes": ["A learned potential took the relaxation's first steps, and DFT finished it. No distortion of lower symmetry was looked for, except any that an order of spins or orbitals brings, so the crystal may be unstable against one.", "The hull is built from a list of measured and predicted phases of these elements, in the same method. Most of those were relaxed by a learned potential and then loosely by DFT, which in a few left the potential's cell as it was.", "In our tests the cohesive energies of Th to Cm missed by up to 1 eV per atom.", "The density takes Pu's mass number as 244.", "A label such as K1 counts that element's sites, in the structure's order.", "The formation energy is relative to bcc K, bcc Li, distorted δ-Pu (not its usual form, antiferromagnetic in r²SCAN, unlike the real metal) and O₂ molecules.", "Our list of phases has no other structure of this formula, so none was compared.", "A partly filled 5f shell has several states in r²SCAN, and a calculation can end in one that is up to 0.1 eV per atom above the lowest, with another gap and another ranking of the magnetic orders. An order of the 5f electrons can distort a crystal far more here than it really does: in our tests it strained a cubic one by 3.5%.", "The moments on plutonium are the spins alone, without the orbital moment, which opposes the spin and is usually as large or larger. The real moments on plutonium, and their order, may be quite different, or they may vanish.", "Plutonium has no stable isotope, so this crystal is radioactive.", "r²SCAN can choose the wrong magnetic order, or give one to a crystal that really has none."], "values": {"formation_energy_eV_per_atom": -2.591, "energy_above_hull_meV_per_atom": 91, "cohesive_energy_eV_per_atom": 5.12, "band_gap_eV": 0.33, "gap_is_direct": false, "least_direct_gap_eV": 0.62, "density_g_per_cm3": 6.72, "volume_Å3_per_atom": 13.45, "magnetic_order": "antiferromagnetic", "kind_of_order_is_decided_in_this_method": true, "net_moment_μB_per_formula_unit": 0.0, "dimensions_of_bonding": 3, "is_polar": false, "nearest_neighbours_Å": {"Pu–O": 1.92, "Li–O": 1.98, "K–O": 2.85}, "neighbours": {"K1 and K2": "12 O at 2.85 to 3.15 Å [KO₁₂ cuboctahedron]", "Li1 and Li2": "6 O (5 at 1.98 to 2.29 and 1 at 2.58 to 2.81 Å)", "Pu1": "6 O at 1.92 to 2.29 Å [PuO₆ octahedron, uneven bonds]", "Pu2": "6 O at 1.96 to 2.20 Å [PuO₆ octahedron, uneven bonds]", "O1 and O2": "2 Pu at 2.14 Å, 1 Li at 2.15 to 2.16 Å and 2 K at 2.92 to 3.08 Å", "O3": "1 Pu at 1.92 Å and 4 Li (1 at 2.15, 2 at 2.16 and 1 at 2.58 Å)", "O4": "4 Li (1 at 1.98, 1 at 2.04 and 2 at 2.15 Å) and 1 Pu at 1.99 Å", "O5": "2 Pu at 1.96 and 2.29 Å, 1 Li at 2.29 Å and 2 K at 3.12 Å", "O6": "2 Pu at 1.97 and 2.28 Å (167° apart), 1 Li at 2.81 Å and 2 K at 2.85 Å", "O7": "2 Pu at 2.03 and 2.20 Å (169° apart) and 4 K (2 at 2.88 and 2 at 3.15 Å)"}, "shortest_distances_of_other_pairs_Å": {"Li–Li": 2.87, "Li–Pu": 3.06, "K–Pu": 3.63}, "lowest_mixture_of_other_formulas": [{"formula": "Li5PuO6", "space_group": "C2/m", "share_of_atoms": 0.4, "formation_energy_eV_per_atom": -2.358, "structure_is_from": "Alexandria"}, {"formula": "K2Pu2O7", "space_group": "P-1", "share_of_atoms": 0.367, "formation_energy_eV_per_atom": -2.639, "structure_is_by_analogy": true}, {"formula": "PuO2", "space_group": "Fm-3m", "share_of_atoms": 0.175, "formation_energy_eV_per_atom": -3.581, "structure_is_from": "the Materials Project"}, {"formula": "K2PuO4", "space_group": "I4/mmm", "share_of_atoms": 0.058, "formation_energy_eV_per_atom": -2.475, "structure_is_from": "the Materials Project"}], "energy_above_that_mixture_meV_per_atom": 91}, "structure": {"cell": {"a": 18.239, "b": 4.285, "c": 8.456, "beta": 102.3}, "sites": [["K", "2a", 0, 0, 0], ["K", "2c", 0, 0, 0.5], ["Li", "4i", 0.2377, 0, 0.3843], ["Li", "4i", 0.2449, 0, 0.8441], ["Pu", "4i", 0.3794, 0, 0.1917], ["Pu", "4i", 0.3843, 0, 0.6927], ["O", "4i", 0.1165, 0, 0.3113], ["O", "4i", 0.1246, 0, 0.8104], ["O", "4i", 0.2719, 0, 0.1565], ["O", "4i", 0.2727, 0, 0.6231], ["O", "4i", 0.3734, 0, 0.9179], ["O", "4i", 0.3951, 0, 0.4662], ["O", "4i", 0.4929, 0, 0.2237]], "relaxed_in": "r²SCAN", "before_relaxation": {"source": "a calculated one from the Alexandria database", "space_group": "I4/mmm", "cell": {"a": 4.248, "c": 18.058}, "sites": [["K", "2a", 0, 0, 0], ["Li", "4d", 0, 0.5, 0.25], ["Pu", "4e", 0, 0, 0.3824], ["O", "2b", 0, 0, 0.5], ["O", "4e", 0, 0, 0.2727], ["O", "8g", 0, 0.5, 0.1178]]}}, "notes_on_the_results": {"notes": ["The crystal's relaxation began in space group I4/mmm with 12 atoms in the primitive cell, and didn't keep that symmetry.", "Through its 6 O, each Li shares edges with 4 Li and 4 Pu, and corners with 4 Li (Li–O–Li 148 to 170°). Through its 6 O, each Pu shares edges with 4 Li, and corners with 5 Pu (Pu–O–Pu 167 to 178°). That count leaves out K.", "The band gap is indirect, from Γ to the zone-boundary point k = (0.5, 0.5, −0.5). The least direct gap lies at a point near k = (0.03, 0.07, −0.5). r²SCAN puts the filled 5f levels of plutonium too high and the empty ones too low, so the real gap may be much wider than r²SCAN's, as it was by 1.5 to 2 eV in our tests of three dioxides. Here k is in the reciprocal axes of the conventional cell.", "Its bands and formation energy have no values with spin–orbit coupling, since the further runs for that didn't find the crystal's gap again, even without the coupling. Those runs have no gap, with the coupling or without it."]}, "run_times": {"relaxation_and_ground_state": ["The learned potential PET-OMat, first guess at the structure, which DFT may not use (12 atoms): 8 s on 4 vCPUs (AMD EPYC).", "r²SCAN single point, 10 runs (12 atoms): from 10 s (243 k-points, light settings) to 34 s (147 k-points, spin-polarised, light settings) on 4 vCPUs (AMD EPYC), summing to 3.5 min.", "r²SCAN single point, 24 runs (spin-polarised): from 7 s (24 atoms, 100 k-points, light settings) to 4.2 min (24 atoms, 144 k-points) on 16 vCPUs, summing to 21 min.", "r²SCAN relaxation, 7 runs (spin-polarised): from 31 s (12 atoms, 243 k-points, 7 steps) to 26 min (24 atoms, 80 k-points, 29 steps) on 16 vCPUs, summing to 69 min.", "r²SCAN single point with band energies, 4 runs (24 atoms, spin-polarised): from 62 s (36 k-points, bands at 14 k-points) to 6.4 min (144 k-points, bands at 147 k-points) on 16 vCPUs (Intel Xeon), summing to 19 min.", "r²SCAN+SOC single point with band energies (24 atoms, 36 k-points, bands at 14 k-points): 13 min on 16 vCPUs (Intel Xeon).", "Together these used 33 vCPU-hours."]}}